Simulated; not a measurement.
{"formula": "LaZrPt", "space_group": "P4/nmm", "property": "electric field gradients and quadrupole couplings", "method": {"name": "r²SCAN", "program": "dft", "known_error": "These runs use's own PAW data, which differ from the ground state's."}, "notes": ["The gradients are for atoms at rest. Vzz is the tensor's principal value of largest size. A coupling is the size of eQVzz/h, for the isotope's tabulated quadrupole moment Q (Stone, IAEA, INDC(NDS)-0833, 2021).", "Spin–orbit coupling is left out, which can move the gradients at and beside Pt. In our tests it moved some heavy elements' by next to nothing, and Bi's in Bi₂Se₃ by over half.", "We haven't compared a gradient at Pt with measurement, so the known error doesn't cover it."], "caution": "Some of these results are doubtful; see the notes after them.", "structure": {"origin_choice": 2, "cell": {"a": 4.76, "c": 6.87}, "sites": [["La", "2c", 0.25, 0.25, 0.3813], ["Zr", "2a", 0.75, 0.25, 0], ["Pt", "2c", 0.25, 0.25, 0.8097]], "relaxed_in": "r²SCAN", "starting_structure": "a calculated one from the Alexandria database"}, "values": {"sites": {"La": {"Vzz_1e21_V_per_m2": -1.77, "asymmetry": 0.0, "isotope": "139La", "quadrupole_coupling_size_MHz": 8.83, "highest_NQR_line_MHz": 1.89}, "Zr": {"Vzz_1e21_V_per_m2": 5.51, "asymmetry": 0.0, "isotope": "91Zr", "quadrupole_coupling_size_MHz": 23.5, "highest_NQR_line_MHz": 7.04}, "Pt": {"Vzz_1e21_V_per_m2": 2.13, "asymmetry": 0.0, "Vzz_axis": "along c (towards a neighbouring La)"}}}, "ground_state": {"method": "r²SCAN", "program": "dft", "energy_above_hull_meV_per_atom": 0, "magnetic_order": "none"}, "notes_on_the_results": {"notes": ["By Löwdin's projections in the DFT code, Pt's d orbitals hold 8.82 electrons, and dxy + dx²−y² − (dxz + dyz)/2 − dz² is −0.06, with z along the axis of Vzz. These counts move charge from anions to cations, so they compare only between sites with like neighbours, and to about 0.03 electron. A positive imbalance makes Vzz more positive, but uneven p orbitals, which aren't counted, often outweigh it.", "The gradient at Pt is what is left of large parts that cancel.", "At La and Zr, a coarser mesh of k-points may change the gradient by up to a quarter, or by 0.04 × 10²¹ V/m² where it is small."]}, "run_times": {"this_property": ["r²SCAN single point with electric field gradients (6 atoms, 2,592 k-points): 68 s on 4 vCPUs (Intel Xeon).", "r²SCAN single point with electric field gradients on a coarser k-mesh as a check (6 atoms, 1,210 k-points): 17 s on 4 vCPUs (Intel Xeon).", "r²SCAN single point (6 atoms, 576 k-points): 22 s on 4 vCPUs (AMD EPYC).", "Together these used 7.1 vCPU-minutes."]}}